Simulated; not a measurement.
{"fragment": "CF", "formula": "CF", "covered_by": "C*, 4 in the cell, or 3.9 a nm²", "face": "Ru(0001)", "about": "Part of a network of reactions for the thermal atomic layer deposition of Ru on itself. The slab was cut from the crystal at rev-vdW-DF2's lattice (a = 2.711, c = 4.276 Å), and is 6.4 Å thick, with its lowest 50% of atoms held. In rev-vdW-DF2's tests of this slab with Cl, CO and an adatom, a finer k-mesh than the energies' moved an energy of adsorption by up to 0.01 eV (0.5%), a wider cell (where the site was the same) by 0.01 eV (0.6%), and more held layers by 0.07 eV (3.3%), where the percentages are of those energies' mean size.", "method": "Plane-wave PAW DFT in our DFT code. rev-vdW-DF2 made the structures and vibrations, from starts that learned potentials proposed, and r²SCAN+rVV10, optB88-vdW and RPBE are single points on those structures. optB88-vdW is close kin to rev-vdW-DF2, so their agreement shows little. RPBE has no dispersion, so it binds large fragments too weakly, to the slab and to each other. A star marks what is adsorbed. Energies are electronic, with no zero-point energy unless they say so. PET-MAD ran with D3 dispersion. The slab is Ru64, with its lowest 32 atoms held, in a cell of 1.02 nm² by 22.5 Å, with a dipole correction. Its k-mesh is 2×2 shifted for structures and 3×3 shifted for energies, which are extrapolated from a Gaussian smearing of 0.2 eV. Each energy had a search for lower electronic states. rev-vdW-DF2's also tested for a magnet, and the other methods have spin only where it found one. In a bond or a structure the slab's atoms are marked (s) and the layer's (l), and z is from the slab's highest atom under the layer alone. Atoms count as bonded within 1.22 times the sum of their covalent radii plus 0.1 Å, and hollows of different stacking aren't told apart. Wavenumbers are with the slab held still, so by the reduced mass the stretch of a bond to one of its atoms is too low, by up to about half where that atom is much the lighter. The layer is held still too, so the stretch of a heavy atom's bond to one of its light atoms can be several times too low. The layer's copies are spectators, and whatever the equation names is added to them. Every structure has that same count, which stay whole on the slab but are arranged anew, and its energy is taken against the layer alone, as its own search arranged it, which needn't be the lowest way. What is added can squeeze the spectators into the rest of a small cell, which can cost more than on a wide face at this coverage. Only a metal atom that is added, bare or in a complex, may bond to spectators, and not if one of its ligands is their like. Any other bond to one counts as another species, and so as another step. Whether such a layer would form, or last at a process's temperature, isn't tested here.", "the_layer_alone_in_rev-vdW-DF2": {"copies_by_their_bonds": {"C to 3 Ru": 4}}, "known_errors": ["Against 9 binding energies of H, O and small molecules on Ru, Rh and Ir, derived from measurements, the mean absolute error was 0.33 eV (29% of the mean size) in rev-vdW-DF2, 0.49 (43%) in r²SCAN+rVV10, 0.33 (29%) in optB88-vdW and 0.29 (25%) in RPBE. In rev-vdW-DF2, all of them were too strong. RPBE's error is mostly that of NH₃ and two alkanes, which it binds too weakly or not at all. In rev-vdW-DF2, 7 differences between them of over 0.2 eV (0.61 on average) were 25% off, and 100% had the right sign. So rev-vdW-DF2 missed our pass mark (0.2 eV and 25%, with differences under 50% off and 85% right in sign). Trends between faces are barely tested. No measured case had a halogen, a precursor or a large ligand, or was on Mo or a compound.", "That check is of clean faces. Among spectators only two values were checked, water's binding among O on Ru and CO's barrier to burning among O on Rh (with 0.44 of a layer, against the measured 0.5), and the mean absolute error was 0.18 eV (20% of the mean size) in rev-vdW-DF2, 0.33 (37%) in r²SCAN+rVV10, 0.18 (21%) in optB88-vdW and 0.27 (30%) in RPBE. These are too few for a pass.", "A lower arrangement may exist. A fragment that is no step's reactant has seldom had such a start.", "Of 161 random states and tops on covered faces, a search twice as long from another seed found one lower by over 0.1 eV for 29 (18%), by 1.12 eV at most, and only a higher one for 25. It found one for 1 of the 2 that had none.", "In 14 random cases with no spin in the narrower cells, VASP's r²SCAN+rVV10 gave the saddles' heights over their two ends within 0.008 eV of this program's on average (1.0% of their mean size), and 0.04 eV at worst."], "search": "The learned potential PET-MAD relaxed 56 starts, and then 32 changes to the lowest. Some were set aside, as it bonded to a spectator (5 starts). Another learned potential relaxed the lowest again. DFT relaxed 4 of the proposed structures.", "reaction": "CH4(g) + HF(g) → CF* + 2.5 H2(g)", "its_energy_eV": {"covered": {"rev-vdW-DF2": 1.52, "r²SCAN+rVV10": 1.65, "optB88-vdW": 1.56, "RPBE": 2.05, "range": "0.53 eV, 31% of their mean size (0.13 eV without RPBE)", "signs": "agree"}, "clean": {"rev-vdW-DF2": 1.04, "r²SCAN+rVV10": 1.12, "optB88-vdW": 1.06, "RPBE": 1.57}}, "rise_from_the_clean_face_eV": {"rev-vdW-DF2": 0.48, "r²SCAN+rVV10": 0.53, "optB88-vdW": 0.5, "RPBE": 0.48, "range": "0.05 eV, 10% of their mean size (0.05 eV without RPBE)", "signs": "agree"}, "in_rev-vdW-DF2": {"bonded": "C to 3 Ru", "bonded_on_the_clean_face": "C to 3 Ru", "bonds_to_the_slab_Å": {"C1–Ru(s)": [2.02, 2.02, 2.03]}, "own_bonds_Å": {"C1–F2": 1.32}, "bader_charge_e": -0.41, "bader_charges_e": {"C1": 0.2, "F2": -0.62}, "work_function_eV": {"the_layer_alone": 5.69, "with_it": 5.73}, "wavenumbers_cm-1": "144 149 379 403 423 1178", "to_the_nearest_spectators_Å": ["C1–C(l) 3.24", "C1–C(l) 3.25", "C1–C(l) 4.11"], "structure_Å": "C1 0.00 0.00 1.38; F2 0.05 0.03 2.70; Ru(s) -0.05 -1.56 0.09; Ru(s) -1.37 0.72 0.08; Ru(s) 1.26 0.72 -0.02; C(l) -2.82 1.56 1.05; C(l) -0.05 -3.24 1.05; C(l) 1.30 3.88 1.02"}, "run_times": ["a search for a fragment's layers with the learned potential PET-MAD (84 atoms): 787 s on 16 vCPUs (AMD EPYC).", "anneals by molecular dynamics, and relaxations with a learned potential, and not DFT (68 atoms): 75 s on one shared H100.", "relaxations with a learned potential, and not DFT, 2 runs (68 to 70 atoms): 1 s each on one shared H100.", "rev-vdW-DF2 relaxation of a slab in our DFT code, 9 runs (68 to 70 atoms): 25 to 60 s each on 16 vCPUs (AMD EPYC, Intel Xeon).", "rev-vdW-DF2 single point on a slab in our DFT code, with a search for lower electronic states, 3 runs (68 to 70 atoms): 25 to 301 s each on 16 vCPUs (AMD EPYC).", "a search for a fragment's poses with the learned potential PET-MAD (66 atoms): 80 s on 16 vCPUs (AMD EPYC).", "a search for a fragment's poses among spectators with the learned potential PET-MAD (70 atoms): 82 s on 16 vCPUs (AMD EPYC).", "r²SCAN+rVV10 single point on a slab in our DFT code, with a search for lower electronic states, 2 runs (68 to 70 atoms): 119 to 135 s each on 16 vCPUs (AMD EPYC).", "optB88-vdW single point on a slab in our DFT code, with a search for lower electronic states, 2 runs (68 to 70 atoms): 33 to 63 s each on 16 vCPUs (AMD EPYC).", "RPBE single point on a slab in our DFT code, with a search for lower electronic states, 2 runs (68 to 70 atoms): 31 to 34 s each on 16 vCPUs (AMD EPYC).", "rev-vdW-DF2 force constants of an adsorbate by finite differences in our DFT code (70 atoms): 176 s on 16 vCPUs (AMD EPYC)."]}